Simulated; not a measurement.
{"formula": "InAlSb2", "space_group": "P-4m2", "property": "point defect", "of": {"defect": "In on Al's site"}, "method": {"name": "DD-RSH-CAM supercell at one k-point, with the atoms held where r²SCAN+rVV10 left them after a search in PBEsol, and corrected for its size", "program": "VASP 6.6.1, with our DFT code for the band gap and the permittivities, and pydefect 0.10.1 for the correction", "known_error": "This sort of defect wasn't checked systematically, but donors' levels deeper than 0.1 eV were 0.4 eV from measured ones on average, and anion vacancies' 0.2 eV."}, "notes": ["Charges from +2 to −2 were calculated, in a supercell of 48 atoms whose images lie 11.8 Å apart. There, at one mean-value k-point, away from Γ, VASP relaxed 14 defect structures with PBEsol, and then, with r²SCAN+rVV10, the best at each charge that the defect held. A relaxation stops, often at its first step in the second functional, once it is predicted to gain under 4 meV more in the first or 8 meV in the second, and that gain is counted. One that runs out of steps may have up to 50 meV left. The size correction (after Kumagai and Oba) uses a static permittivity of 13.5 to 13.8 by axis.", "An electron that might trap itself beside it wasn't sought. Only the nearest neighbours are listed, so longer bonds may be left out.", "The remaining notes are on the crystal's structure and ground state.", "Without spin–orbit coupling, a narrow gap in r²SCAN+rVV10 of a compound of Sb, Te, Hg or Tl can be too wide as well as too narrow.", "With spin–orbit coupling a gap in r²SCAN+rVV10 is usually too narrow, so it needn't be nearer the real one than the gap without."], "values": {"host_band_gap_eV": 1.34, "stable_charges": [0], "transition_levels": []}, "structure": {"cell": {"a": 4.476, "c": 6.34}, "sites": [["In", "1a", 0, 0, 0], ["Al", "1c", 0.5, 0.5, 0.5], ["Sb", "2g", 0, 0.5, 0.2669]], "relaxed_in": "r²SCAN+rVV10", "starting_structure": "a calculated one from the Materials Project"}, "ground_state": {"method": "r²SCAN+rVV10", "program": "our DFT code", "energy_above_hull_meV_per_atom": 8, "magnetic_order": "none"}, "notes_on_the_results": {"notes": ["VASP then ran DD-RSH-CAM on one of the defect's structures and on the perfect cell, with the atoms held. Those are the states that were stable in r²SCAN or might become so, and the hybrid hasn't tested any other charge. The valence-band top is the perfect cell's highest level, moved by r²SCAN's step from its k-point to the true top, and the gap of 1.3 eV is DD-RSH-CAM's by our DFT code. These values leave out spin–orbit coupling, which narrows the ground state's gap by 0.22 eV. DD-RSH-CAM's share of exact exchange falls from 100% at short range to 8% at long range, which is the inverse of the crystal's electronic permittivity, and is half way between at 0.4 Å.", "The defect is neutral at every Fermi level, with no level found in the gap. No positive state was found to be stable in the gap. No negative state was found to be stable in the gap.", "Counting from the valence-band top, the study from r²SCAN+rVV10's energies, in HSE06's gap of 1.3 eV, has no level in the gap.", "At a charge of 0, it has 4 Sb at 2.81 Å, where Al had 4 Sb at 2.68 Å.", "The remaining notes are on the crystal's structure and ground state.", "The crystal lies 8 meV per atom above another structure of this formula, one from Alexandria in space group I-42d."]}, "run_times": {"this_property": ["Our DFT code, r²SCAN DFPT permittivity and Born charges with their ground state (4 atoms, 245 k-points, further k-points of its own for the field's response): 38 s on 4 vCPUs (Intel Xeon).", "Our DFT code, RPA@r²SCAN dielectric matrix at one q-point with its ground state (4 atoms, 4 k-points, 1,140 empty bands, 150 eV screening cutoff): 11 s on 16 vCPUs (AMD EPYC).", "Our DFT code, DD-RSH-CAM single point (4 atoms, 108 k-points): 45 s on 16 vCPUs (Intel Xeon).", "Our DFT code, DD-RSH-CAM's screened stand-in single point with band energies (4 atoms, 108 k-points, bands at 2 k-points): 31 s on 16 vCPUs (Intel Xeon).", "Our DFT code, r²SCAN single point, 2 runs (4 atoms): 3 s (294 k-points) and 6 s (72 k-points) on 4 vCPUs.", "Our DFT code, r²SCAN single point with band energies, 3 runs (4 atoms): from 4 s (245 k-points, bands at 4 k-points) to 13 s (72 k-points, bands at 66 k-points) on 4 vCPUs (Intel Xeon), summing to 27 s.", "Our DFT code, HSE06 single point with band energies (4 atoms, 108 k-points, bands at 2 k-points): 17 s on 16 vCPUs (AMD EPYC).", "Our DFT code, r²SCAN DFPT Γ-point phonons, permittivity and Born charges with their ground state (4 atoms, 245 k-points, further k-points of its own for the field's response): 78 s on 4 vCPUs (Intel Xeon Platinum 8488C).", "pydefect, finite-size charge corrections, 11 runs: 2 to 3 s each on 4 vCPUs, summing to 23 s.", "Its runs, timed or not, include those on the perfect crystal, and the semilocal search for the defect's structures."]}}